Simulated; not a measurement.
{"formula": "Sr3Al2Si4", "space_group": "C2/m", "property": "band gap", "method": {"name": "HSE06, without phonons or spin–orbit coupling", "program": "dft", "known_error": "In our tests HSE06 closed several narrow gaps, of up to 0.3 eV, and an optical one of 0.75 eV. A zero can also be false where the real crystal has a lower symmetry."}, "values": {"band_gap_eV": 0.0}, "structure": {"cell": {"a": 12.592, "b": 4.119, "c": 8.744, "beta": 109.75}, "sites": [["Sr", "2a", 0, 0, 0], ["Sr", "4i", 0.3973, 0, 0.3158], ["Al", "4i", 0.2953, 0, 0.6541], ["Si", "4i", 0.1115, 0, 0.3935], ["Si", "4i", 0.281, 0, 0.9449]], "relaxed_in": "r²SCAN", "starting_structure": "a calculated one from the Alexandria database"}, "ground_state": {"method": "r²SCAN", "program": "dft", "energy_above_hull_meV_per_atom": 11, "band_gap_eV": 0.0, "magnetic_order": "none"}, "notes_on_the_results": {"notes": ["The valence and conduction bands overlap, by at least 0.23 eV."]}, "run_times": {"this_property": ["HSE06 single point with band energies (9 atoms, 81 k-points, bands at 8 k-points): 15 s on 16 vCPUs (AMD EPYC)."]}}